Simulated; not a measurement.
{"formula": "Ba3Ca2Si2N6", "space_group": "C2/c", "property": "Bader charges", "method": {"name": "r²SCAN, with Bader's analysis of the density", "program": "our DFT code", "known_error": "In our tests on over 100 crystals, our DFT code's and VASP's mean charges of an element differed by 0.01 e in the median, and by about 0.3 e at most, in perchlorates, where our DFT code's match a calculation with all the electrons."}, "notes": ["Sites are numbered by element in the order of the structure's list, and are given only where an element's atoms differ by 0.05 e or more.", "A Bader charge is not an oxidation state: in a salt it's usually smaller, and in an alloy it also counts how the atoms share the space.", "Our own script averages the atoms' charges, and gives any maximum of the density on a bond between two like atoms of a non-metal or metalloid to those atoms.", "The remaining notes are on the crystal's structure and ground state.", "The gap in r²SCAN is typically 20 to 30% too narrow, by our tests."], "structure": {"cell": {"a": 10.059, "b": 6.834, "c": 13.287, "beta": 101.49}, "sites": [["Ba", "4e", 0, 0.0964, 0.25], ["Ba", "8f", 0.0599, 0.2373, 0.9923], ["Ca", "8f", 0.152, 0.4405, 0.7173], ["Si", "8f", 0.2209, 0.3511, 0.4205], ["N", "8f", 0.0637, 0.4535, 0.3707], ["N", "8f", 0.1671, 0.1037, 0.6614], ["N", "8f", 0.2125, 0.0908, 0.4462]], "relaxed_in": "r²SCAN", "starting_structure": "a calculated one from the Materials Project"}, "values": {"mean_charges_e": {"Ba": 1.38, "Ca": 1.46, "Si": 3.07, "N": -2.2}, "charges_of_unlike_sites_e": {"N1": -2.15, "N2": -2.17, "N3": -2.28}, "mean_basin_volumes_Å3": {"Ba": 25.2, "Ca": 13.6, "Si": 3.6, "N": 19.0}}, "ground_state": {"method": "r²SCAN", "program": "our DFT code", "energy_above_hull_meV_per_atom": 0, "magnetic_order": "none"}, "run_times": {"this_property": ["Our DFT code, r²SCAN single point with Bader charges (26 atoms, 100 k-points): 17 s on 16 vCPUs (Intel Xeon)."]}}